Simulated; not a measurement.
{"formula": "Mg3Se2S", "space_group": "Cc", "property": "surface energy and band edges", "of": {"face": "(1 3 -3)", "terminations": ["Mg3Se2S, with Mg3Se2S at 2.06 Å beneath it as cut", "Mg3Se2S, with Mg3Se2S at 2.06 Å beneath it as cut"]}, "method": {"name": "r²SCAN+rVV10 on a slab, with HSE06 for the band edges that are marked so", "program": "dft", "known_error": "In our tests on ten faces, ionisation energies were on average 0.4 eV off in HSE06 and 0.8 in r²SCAN, and up to 1.1 and 1.7 too low (MgO), and seven faces' affinities 0.3 and 0.4 eV off on average, and up to 0.9 and 1.2; the surface energy is untested."}, "notes": ["The band edges are the crystal's own, and leave out the face's states in the gap, which either side may hold.", "The cut breaks 5.5 Mg–Se (2.56 to 2.57 Å) and 2.8 Mg–S (2.45 to 2.46 Å) bonds per nm², for the two new faces together.", "The slab's two sides end in the same planes, but their atoms may lie differently, so its energy and stress are their means, and any pair of numbers has one for each.", "The slab is bare and stoichiometric. A learned potential (PET-OMat) chose its cut and starting positions, from which r²SCAN+rVV10 relaxed it, with its middle held. A reconstruction may have been missed.", "The remaining notes are on the crystal's structure and ground state.", "The gap in r²SCAN+rVV10 is typically 20 to 30% too narrow, by our tests."], "structure": {"cell": {"a": 7.143, "b": 12.379, "c": 7.138, "beta": 109.4}, "sites": [["Mg", "4a", 0, 0.0774, 0], ["Mg", "4a", 0.0032, 0.2436, 0.5133], ["Mg", "4a", 0.0176, 0.4162, 0.0138], ["Se", "4a", 0.3811, 0.0839, 0.1337], ["Se", "4a", 0.3824, 0.2525, 0.6336], ["S", "4a", 0.3818, 0.4186, 0.1342]], "relaxed_in": "r²SCAN+rVV10", "starting_structure": "a calculated one from the Alexandria database", "slab": {"atoms": 96, "thickness_A": 16.5, "surface_cell": {"a": 12.37, "b": 12.38, "gamma": 109.5}}}, "values": {"mean_surface_energy_J_per_m2": 0.68, "ionisation_energy_eV": [6.53, 6.54], "electron_affinity_eV": [3.06, 3.07], "ionisation_energy_hse06_eV": [6.85, 6.86], "electron_affinity_hse06_eV": [3.0, 3.01], "filled_surface_states_above_valence_top_eV": 0.11, "mean_tensile_surface_stress_averaged_over_directions_N_per_m": 0.1, "outer_atoms_move_out_from_slab_middle_A": [{"Mg": -0.38, "Se": 0.16, "S": 0.03}, {"Mg": -0.38, "Se": 0.16, "S": 0.02}]}, "ground_state": {"method": "r²SCAN+rVV10", "program": "dft", "energy_above_hull_meV_per_atom": 39, "magnetic_order": "none"}, "run_times": {"this_property": ["The learned potential PET-OMat, first guess at the structure, which DFT may not use (12 atoms): 11 s on 4 vCPUs (Intel Xeon).", "The learned potential PET-OMat, screening and relaxations of candidate slabs, 3 runs (at most 128 atoms): from 36 s (1 face) to 6.4 min (15 faces) on 16 vCPUs, summing to 8.6 min.", "r²SCAN+rVV10 single point, 9 runs: from 19 s (12 atoms, 48 k-points) to 5.1 min (72 atoms, 6 k-points, cell with vacuum) on 4 vCPUs, summing to 13 min.", "r²SCAN+rVV10 single point, 2 runs (cell with vacuum): 3.6 min (72 atoms, 40 k-points) and 3.8 min (96 atoms, 4 k-points) on 16 vCPUs.", "r²SCAN+rVV10 single point (24 atoms, 400 k-points): 7 s on one H100 GPU.", "r²SCAN+rVV10 relaxation in a fixed cell, 3 runs (9 k-points, cell with vacuum): from 35 s (24 atoms, 4 steps) to 2.3 min (36 atoms, 5 steps) on 4 vCPUs, summing to 3.9 min.", "r²SCAN+rVV10 relaxation in a fixed cell (36 atoms, 9 k-points, cell with vacuum, 4 steps): 35 s on 16 vCPUs (Intel Xeon).", "r²SCAN+rVV10 single point with band energies, 3 runs (cell with vacuum): from 42 s (36 atoms, 9 k-points, bands at 20 k-points) to 3.5 min (96 atoms, 4 k-points, bands at 14 k-points) on 16 vCPUs (AMD EPYC), summing to 4.9 min.", "HSE06 single point with band energies (12 atoms, 3×3×3 k-mesh, bands at 3 k-points): 29 s on 16 vCPUs (Intel Xeon Platinum 8488C).", "r²SCAN+rVV10 single point with band energies (12 atoms, 3×3×3 k-mesh, bands at 1 k-point): 19 s on 4 vCPUs (Intel Xeon Platinum 8375C).", "r²SCAN+rVV10 single point, 3 runs: from 14 s (12 atoms, 36 k-points) to 19 s (24 atoms, 4 k-points, cell with vacuum) on 4 vCPUs (AMD EPYC), summing to 51 s.", "r²SCAN+rVV10 single point, 9 runs: from 12 s (60 atoms, 1 k-point, cell with vacuum) to 1.9 min (36 atoms, 64 k-points, cell with vacuum) on 16 vCPUs (AMD EPYC), summing to 7.1 min.", "HSE06 single point, 4 runs (cell with vacuum): from 23 s (24 atoms, 4 k-points) to 80 s (24 atoms, 9 k-points) on 16 vCPUs (AMD EPYC), summing to 2.9 min.", "r²SCAN+rVV10 relaxation in a fixed cell, 5 runs (cell with vacuum): from 22 s (24 atoms, 9 k-points, 5 steps) to 2.0 min (96 atoms, 4 k-points, 4 steps) on 16 vCPUs (AMD EPYC), summing to 5.4 min.", "Together these used 11 vCPU-hours and 7 s of an H100.", "These runs were for 5 cuts of its faces together."]}}